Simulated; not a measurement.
{"formula": "Rb2KMn3Br9", "space_group": "R-3m", "property": "effective masses", "method": {"name": "r²SCAN+U+rVV10 without spin–orbit coupling or phonons, as the bare bands' conductivity masses, averaged over each edge's carriers at 300 K", "program": "The DFT code and BoltzTraP2 26.3.1"}, "notes": ["A carrier's mass is the harmonic mean over directions.", "The distance to the next band is the least at one k-point, among the states within 0.1 eV of the edge.", "Spin–orbit coupling splits a degenerate valence top, and can make the holes' density-of-states mass lighter.", "The moments are held in their order, which a real crystal may have lost at 300 K. Another order, even of nearly the same energy, can halve or double a heavy mass.", "Values are capped at 50 mₑ. A heavier mass is only rough, and the interpolation's noise can make it far too light.", "These masses can depend strongly on the U, and with the same U two codes differed by a quarter in one of our tests. Real carriers in such a crystal may hop as small polarons, which are left out.", "The remaining notes are on the crystal's structure and ground state.", "In our tests on five chlorides and bromides, the gap in r²SCAN with a U was up to 1.5 eV too narrow.", "r²SCAN+U+rVV10 can choose the wrong magnetic order, or give one to a crystal that really has none."], "caution": "Some of these results are doubtful; see the notes after them.", "values": {"electron_mass_mₑ": 1.4, "electron_masses_by_direction_mₑ": {"in the ab plane": 0.95, "along c": 28}, "electron_density_of_states_mass_mₑ": 1.3, "effective_density_of_conduction_states_at_300_K_per_cm3": 3.7e+19, "distance_to_the_next_conduction_band_of_its_spin_eV": 0.04, "hole_mass_mₑ": 3.6, "hole_masses_by_direction_mₑ": {"in the ab plane": 2.4, "along c": "over 50"}, "hole_density_of_states_mass_mₑ": 8.1, "effective_density_of_valence_states_at_300_K_per_cm3": 5.8e+20, "distance_to_the_next_valence_band_of_its_spin_eV": 0.0}, "structure": {"cell": {"a": 7.448, "c": 28.423}, "sites": [["Rb", "6c", 0, 0, 0.2245], ["K", "3a", 0, 0, 0], ["Mn", "3b", 0, 0, 0.5], ["Mn", "6c", 0, 0, 0.3878], ["Br", "9e", 0.5, 0, 0], ["Br", "18h", 0.1666, 0.8334, 0.5563]], "relaxed_in": "r²SCAN+U+rVV10 (U = 1.7 eV on Mn)", "starting_structure": "a calculated one, made by putting other elements into a structure from the Materials Project or the Crystallography Open Database and relaxing it with the learned potential PET-OMat"}, "ground_state": {"method": "r²SCAN+U+rVV10", "program": "dft", "energy_above_hull_meV_per_atom": 22, "magnetic_order": "antiferromagnetic"}, "notes_on_the_results": {"notes": ["Holes: 2.42 mₑ in the ab plane and 400 along c, with a harmonic mean of 3.62. Their density-of-states mass, with all bands and valleys, is 8.12 mₑ. Two bands of one spin meet at the edge, to within 5 meV.", "The magnetic cell is twice as large as the crystal's primitive cell. That folds the bands, so the next band can be the same one, brought from another wavevector."], "on_the_method": {"known_error": "We have no test on magnets or on bands as narrow as its holes', whose masses depend strongly on the functional and the U, and whose real carriers often hop as small polarons."}}, "run_times": {"this_property": ["r²SCAN+U+rVV10 single point with band energies, 7 runs (30 atoms, 50 k-points, spin-polarised): from 33 s (bands at 14 k-points) to 6.2 min (bands at 160 k-points) on 16 vCPUs (Intel Xeon), summing to 24 min.", "BoltzTraP2, band interpolation and Boltzmann transport (30 atoms, 40 bands, 342 irreducible k-points): 10 s on 4 vCPUs (Intel Xeon).", "Together these used 6.4 vCPU-hours."]}}